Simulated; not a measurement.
{"formula": "Mn2Te2Se", "space_group": "R-3m", "property": "plasma frequency and Fermi velocity", "method": {"name": "r²SCAN+rVV10", "program": "The DFT code and BoltzTraP2 26.3.1", "known_error": "In our tests on 28 metals, its plasma frequencies missed the measured ones by 13% in the median and were mostly too high, most of all in the magnets Fe and FeSn, at 1.7 and 2.6 times the measured."}, "notes": ["BoltzTraP2 interpolated the bands from 198 irreducible k-points. The sums over the Fermi surface are at 300 K, without spin–orbit coupling. The plasma frequency is Drude's, unscreened. All electrons are taken to have one mean free path λ, which isn't calculated. Correlations that make electrons heavier are left out.", "These are the figures of the magnetic order that is given, and can change much with that order.", "The remaining notes are on the crystal's structure and ground state.", "Without a U, r²SCAN+rVV10 can turn an insulating sulfide or selenide with moments into a metal, as r²SCAN did GaV₄S₈ in our tests, though most such metals had no gap in HSE06 either.", "r²SCAN+rVV10 can give a metal moments that are too large, or that the real one lacks, and can choose the wrong order.", "r²SCAN's large moments on Mn made several metals' volumes over 5% too large in our tests."], "caution": "The crystal's structure or ground state is in some doubt; see the notes after the results.", "structure": {"cell": {"a": 3.803, "c": 29.04}, "sites": [["Mn", "6c", 0, 0, 0.3881], ["Te", "6c", 0, 0, 0.2237], ["Se", "3a", 0, 0, 0]], "relaxed_in": "r²SCAN+rVV10", "starting_structure": "a calculated one from the Alexandria database"}, "values": {"plasma_frequency_eV": 3.36, "rms_fermi_velocity_1e5_m_per_s": 6.19, "resistivity_times_mean_free_path_1e-16_ohm_m2": 28.5, "lowest_plasma_frequency_eV": 2.61, "highest_plasma_frequency_eV": 3.68, "resistivity_times_mean_free_path_along_best_axis_1e-16_ohm_m2": 24.3, "resistivity_times_mean_free_path_along_worst_axis_1e-16_ohm_m2": 43.3, "spin_polarisation_of_current_percent": 100}, "ground_state": {"method": "r²SCAN+rVV10", "program": "dft", "energy_above_hull_meV_per_atom": 63, "magnetic_order": "ferromagnetic"}, "notes_on_the_results": {"notes": ["The plasma frequency is 3.68 eV in the ab plane and 2.61 along c, with a root mean square of 3.36.", "The resistivity times λ is 24.3 × 10⁻¹⁶ Ω m² in the ab plane and 43.3 along c, with a harmonic mean of 28.5.", "The mean plasma frequency is 3.36 eV for the majority spin and 0.04 eV for the minority spin, which add in squares. In these sums the two spins have 0.27 and 0.00 states per eV and atom. With one relaxation time, the current's spin polarisation is 100%, in favour of the majority spin.", "The remaining notes are on the crystal's structure and ground state.", "The Mn ions lie on a symmetry axis and, by a rough count from the net moment, may have their d level partly filled, and no run started from a Jahn–Teller distortion that alternates from ion to ion. So r²SCAN+rVV10 could have missed a gap that needs such a distortion, or an order of the orbitals or charges."]}, "run_times": {"this_property": ["r²SCAN+rVV10 single point with band energies, 3 runs (5 atoms, 784 k-points, spin-polarised): from 11 s (bands at 80 k-points) to 17 s (bands at 320 k-points) on 16 vCPUs (AMD EPYC), summing to 43 s.", "BoltzTraP2, band interpolation and Boltzmann transport, 2 runs (5 atoms, 9 bands): 6 s (80 irreducible k-points) and 7 s (198 irreducible k-points) on 4 vCPUs (AMD EPYC).", "Together these used 12 vCPU-minutes."]}}